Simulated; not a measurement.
{"material": "amorphous Zr₀.₉Sc₀.₁O₁.₉₅ on 4H-SiC", "family": "amorphous insulators on GaN and silicon carbide", "design": {"channel": "4H-SiC", "host": "Zr", "guest": "Sc", "share": 0.1, "nitrogen": 0}, "what": "one periodic stack of amorphous Zr₀.₉Sc₀.₁O₁.₉₅ and 4H-SiC(0001), with two interfaces", "formula": "Sc4Zr31C120H24O80Si120", "method": "Quenched from the melt with the learned potential PET-MAD, and partly relaxed in r²SCAN with the channel's inner planes held. The barriers use this stack's line-up, HSE06 edges for the channel, and dielectric-dependent PBE0 edges for the vibrating glass. The channel is two mirrored halves, whose backs are capped with hydrogen and face each other across a gap.", "check_against_measurements": {"summary": "Barriers for holes were compared with 18 photoemission values from three groups, mostly of simple oxides on GaN. A change of insulator within one group's values was 0.63 eV off, against 1.03 eV for predicting no change, but among the metal oxides alone it was hardly better than predicting no change. Barriers for electrons failed the same check (1.6 eV off, no better than no change), and oxynitrides, the interface's own dipole and the other properties are unchecked.", "properties": {"barrier for holes": {"bar": "missed, with an error in a change of 0.63 eV, where 0.5 was allowed and predicting no change gives 1.03", "least_change_taken_as_resolved": "0.65 eV"}}, "failed": {"barrier for electrons": "an error in a change of 1.63 eV, against a bar of 0.50 and 1.60 for predicting no change"}}, "known_limit": "Against 12 measured cases on GaN and SiC, ten of this method's conduction edges were within about 0.8 eV, as often high as low. MgO's was about 3 eV too low, and that of an oxide of Al and Ti 1.5 eV too high. So a change in the barrier for electrons between insulators was no better than predicting none.", "caveats": ["By our own rule, a cell is partly crystallised if its cations' strongest Bragg peak is over half a perfect crystal's. Glassy ones have 0.15 to 0.4 of it, and some lie between.", "The hybrid's gaps of these glasses can miss those of real films by about 2 eV either way. Silica's is 9.9 eV against a measured 8.9 (Afanas'ev and Stesmans, 2000), and MgO's barriers on GaN are 2.3 eV for holes and 0.1 for electrons, against a measured 1.2 and 2.8 (Supardan and colleagues, 2019)."], "quench_ps": 13.8, "partly_crystallised": false, "strongest_bragg_peak_of_the_cations": 0.383, "barriers_ev": {"electrons": 0.394, "holes": 2.089}, "r2scan_gap_at_one_k_point_ev": 2.78, "largest_force_left_ev_angstrom": 0.289, "structure_from_learned_potential": {"lattice_angstrom": [[9.228, 5.328, 0.0], [-9.228, 5.328, 0.0], [0.0, 0.0, 44.417]], "sites_fractional": [["Si", 0.0048, 0.5062, 0.6176], ["Si", 0.1731, 0.8394, 0.6173], ["Si", 0.0026, 0.0068, 0.6164], ["Si", 0.1707, 0.338, 0.6151], ["Si", 0.3369, 0.6725, 0.6166], ["Si", 0.3348, 0.1688, 0.6155], ["Si", 0.5022, 0.5071, 0.6171], ["Si", 0.6664, 0.8357, 0.6187], ["Si", 0.5056, 0.0081, 0.6165], ["Si", 0.6746, 0.3408, 0.6184], ["Si", 0.8383, 0.6698, 0.6181], ["Si", 0.8375, 0.1717, 0.6172], ["C", 0.17, 0.6717, 0.6031], ["C", 0.3365, 0.0036, 0.6022], ["C", 0.1692, 0.1706, 0.6018], ["C", 0.3366, 0.5055, 0.6022], ["C", 0.5033, 0.8386, 0.603], ["C", 0.5043, 0.3387, 0.604], ["C", 0.6711, 0.6709, 0.604], ["C", 0.8334, 0.0022, 0.6035], ["C", 0.6722, 0.1737, 0.6031], ["C", 0.8385, 0.5053, 0.603], ["C", 0.004, 0.8379, 0.6037], ["C", 0.0037, 0.3389, 0.6028], ["Si", 0.167, 0.6675, 0.5605], ["Si", 0.3335, 0.0001, 0.56], ["Si", 0.1668, 0.167, 0.5597], ["Si", 0.3339, 0.5011, 0.56], ["Si", 0.5007, 0.8343, 0.5605], ["Si", 0.5012, 0.3345, 0.5608], ["Si", 0.6675, 0.6674, 0.5609], ["Si", 0.8326, 0.9999, 0.5607], ["Si", 0.6677, 0.1681, 0.5605], ["Si", 0.8341, 0.5008, 0.5606], ["Si", 0.0005, 0.8337, 0.5607], ["Si", 0.0003, 0.3344, 0.5603], ["C", 0.1667, 0.5, 0.5462], ["C", 0.3333, 0.8333, 0.5462], ["C", 0.1667, 1.0, 0.5462], ["C", 0.3333, 0.3333, 0.5462], ["C", 0.5, 0.6667, 0.5462], ["C", 0.5, 0.1667, 0.5462], ["C", 0.6667, 0.5, 0.5462], ["C", 0.8333, 0.8333, 0.5462], ["C", 0.6667, 1.0, 0.5462], ["C", 0.8333, 0.3333, 0.5462], ["C", 0.0, 0.6667, 0.5462], ["C", 0.0, 0.1667, 0.5462], ["Si", 0.1667, 0.5, 0.5036], ["Si", 0.3333, 0.8333, 0.5036], ["Si", 0.1667, 1.0, 0.5036], ["Si", 0.3333, 0.3333, 0.5036], ["Si", 0.5, 0.6667, 0.5036], ["Si", 0.5, 0.1667, 0.5036], ["Si", 0.6667, 0.5, 0.5036], ["Si", 0.8333, 0.8333, 0.5036], ["Si", 0.6667, 1.0, 0.5036], ["Si", 0.8333, 0.3333, 0.5036], ["Si", 0.0, 0.6667, 0.5036], ["Si", 0.0, 0.1667, 0.5036], ["C", 0.1667, 0.6667, 0.4894], ["C", 0.3333, 0.0, 0.4894], ["C", 0.1667, 0.1667, 0.4894], ["C", 0.3333, 0.5, 0.4894], ["C", 0.5, 0.8333, 0.4894], ["C", 0.5, 0.3333, 0.4894], ["C", 0.6667, 0.6667, 0.4894], ["C", 0.8333, 0.0, 0.4894], ["C", 0.6667, 0.1667, 0.4894], ["C", 0.8333, 0.5, 0.4894], ["C", 0.0, 0.8333, 0.4894], ["C", 0.0, 0.3333, 0.4894], ["Si", 0.1667, 0.6667, 0.4469], ["Si", 0.3333, 0.0, 0.4469], ["Si", 0.1667, 0.1667, 0.4469], ["Si", 0.3333, 0.5, 0.4469], ["Si", 0.5, 0.8333, 0.4469], ["Si", 0.5, 0.3333, 0.4469], ["Si", 0.6667, 0.6667, 0.4469], ["Si", 0.8333, 0.0, 0.4469], ["Si", 0.6667, 0.1667, 0.4469], ["Si", 0.8333, 0.5, 0.4469], ["Si", 0.0, 0.8333, 0.4469], ["Si", 0.0, 0.3333, 0.4469], ["C", 1.0, 0.5, 0.4329], ["C", 0.1667, 0.8333, 0.4329], ["C", 0.0, 0.0, 0.4329], ["C", 0.1667, 0.3333, 0.4329], ["C", 0.3333, 0.6667, 0.4329], ["C", 0.3333, 0.1667, 0.4329], ["C", 0.5, 0.5, 0.4329], ["C", 0.6667, 0.8333, 0.4329], ["C", 0.5, 1.0, 0.4329], ["C", 0.6667, 0.3333, 0.4329], ["C", 0.8333, 0.6667, 0.4329], ["C", 0.8333, 0.1667, 0.4329], ["Si", 1.0, 0.5, 0.3902], ["Si", 0.1667, 0.8333, 0.3902], ["Si", 0.0, 0.0, 0.3902], ["Si", 0.1667, 0.3333, 0.3902], ["Si", 0.3333, 0.6667, 0.3902], ["Si", 0.3333, 0.1667, 0.3902], ["Si", 0.5, 0.5, 0.3902], ["Si", 0.6667, 0.8333, 0.3902], ["Si", 0.5, 1.0, 0.3902], ["Si", 0.6667, 0.3333, 0.3902], ["Si", 0.8333, 0.6667, 0.3902], ["Si", 0.8333, 0.1667, 0.3902], ["C", 0.1667, 0.6667, 0.376], ["C", 0.3333, 0.0, 0.376], ["C", 0.1667, 0.1667, 0.376], ["C", 0.3333, 0.5, 0.376], ["C", 0.5, 0.8333, 0.376], ["C", 0.5, 0.3333, 0.376], ["C", 0.6667, 0.6667, 0.376], ["C", 0.8333, 0.0, 0.376], ["C", 0.6667, 0.1667, 0.376], ["C", 0.8333, 0.5, 0.376], ["C", 0.0, 0.8333, 0.376], ["C", 0.0, 0.3333, 0.376], ["H", 0.1667, 0.6667, 0.3519], ["H", 0.3333, 0.0, 0.3519], ["H", 0.1667, 0.1667, 0.3519], ["H", 0.3333, 0.5, 0.3519], ["H", 0.5, 0.8333, 0.3519], ["H", 0.5, 0.3333, 0.3519], ["H", 0.6667, 0.6667, 0.3519], ["H", 0.8333, 0.0, 0.3519], ["H", 0.6667, 0.1667, 0.3519], ["H", 0.8333, 0.5, 0.3519], ["H", 0.0, 0.8333, 0.3519], ["H", 0.0, 0.3333, 0.3519], ["Si", 0.9951, 0.4996, 0.0002], ["Si", 0.1624, 0.8324, 0.0011], ["Si", 0.9956, 0.0033, 0.0002], ["Si", 0.1651, 0.3373, 0.9986], ["Si", 0.3295, 0.6707, 0.9997], ["Si", 0.3313, 0.1682, 0.9995], ["Si", 0.4978, 0.4997, 0.9992], ["Si", 0.6645, 0.8339, 0.9996], ["Si", 0.4958, 0.9988, 0.9989], ["Si", 0.66, 0.332, 0.0016], ["Si", 0.8302, 0.6638, 0.0008], ["Si", 0.8278, 0.1683, 0.9992], ["C", 0.1616, 0.6657, 0.0146], ["C", 0.3309, 0.0001, 0.0135], ["C", 0.1647, 0.1692, 0.0131], ["C", 0.3322, 0.5032, 0.0132], ["C", 0.4978, 0.8344, 0.0137], ["C", 0.4958, 0.3337, 0.0149], ["C", 0.6641, 0.6669, 0.0135], ["C", 0.8293, 0.0026, 0.0138], ["C", 0.6615, 0.165, 0.0139], ["C", 0.8292, 0.4976, 0.0148], ["C", 0.9967, 0.835, 0.0143], ["C", 0.996, 0.3326, 0.0135], ["Si", 0.1657, 0.6662, 0.0569], ["Si", 0.3333, 0.0002, 0.0564], ["Si", 0.1665, 0.1674, 0.0562], ["Si", 0.3333, 0.5007, 0.0561], ["Si", 0.4997, 0.8335, 0.0564], ["Si", 0.499, 0.3334, 0.0569], ["Si", 0.6659, 0.6666, 0.0564], ["Si", 0.8326, 0.0007, 0.0565], ["Si", 0.6657, 0.1659, 0.0566], ["Si", 0.8328, 0.4996, 0.057], ["Si", 0.9995, 0.8338, 0.0567], ["Si", 0.9993, 0.3329, 0.0563], ["C", 0.1667, 0.5, 0.0707], ["C", 0.3333, 0.8333, 0.0707], ["C", 0.1667, 1.0, 0.0707], ["C", 0.3333, 0.3333, 0.0707], ["C", 0.5, 0.6667, 0.0707], ["C", 0.5, 0.1667, 0.0707], ["C", 0.6667, 0.5, 0.0707], ["C", 0.8333, 0.8333, 0.0707], ["C", 0.6667, 1.0, 0.0707], ["C", 0.8333, 0.3333, 0.0707], ["C", 0.0, 0.6667, 0.0707], ["C", 0.0, 0.1667, 0.0707], ["Si", 0.1667, 0.5, 0.1134], ["Si", 0.3333, 0.8333, 0.1134], ["Si", 0.1667, 1.0, 0.1134], ["Si", 0.3333, 0.3333, 0.1134], ["Si", 0.5, 0.6667, 0.1134], ["Si", 0.5, 0.1667, 0.1134], ["Si", 0.6667, 0.5, 0.1134], ["Si", 0.8333, 0.8333, 0.1134], ["Si", 0.6667, 1.0, 0.1134], ["Si", 0.8333, 0.3333, 0.1134], ["Si", 0.0, 0.6667, 0.1134], ["Si", 0.0, 0.1667, 0.1134], ["C", 0.1667, 0.6667, 0.1276], ["C", 0.3333, 0.0, 0.1276], ["C", 0.1667, 0.1667, 0.1276], ["C", 0.3333, 0.5, 0.1276], ["C", 0.5, 0.8333, 0.1276], ["C", 0.5, 0.3333, 0.1276], ["C", 0.6667, 0.6667, 0.1276], ["C", 0.8333, 0.0, 0.1276], ["C", 0.6667, 0.1667, 0.1276], ["C", 0.8333, 0.5, 0.1276], ["C", 0.0, 0.8333, 0.1276], ["C", 0.0, 0.3333, 0.1276], ["Si", 0.1667, 0.6667, 0.1701], ["Si", 0.3333, 0.0, 0.1701], ["Si", 0.1667, 0.1667, 0.1701], ["Si", 0.3333, 0.5, 0.1701], ["Si", 0.5, 0.8333, 0.1701], ["Si", 0.5, 0.3333, 0.1701], ["Si", 0.6667, 0.6667, 0.1701], ["Si", 0.8333, 0.0, 0.1701], ["Si", 0.6667, 0.1667, 0.1701], ["Si", 0.8333, 0.5, 0.1701], ["Si", 0.0, 0.8333, 0.1701], ["Si", 0.0, 0.3333, 0.1701], ["C", 1.0, 0.5, 0.1841], ["C", 0.1667, 0.8333, 0.1841], ["C", 0.0, 0.0, 0.1841], ["C", 0.1667, 0.3333, 0.1841], ["C", 0.3333, 0.6667, 0.1841], ["C", 0.3333, 0.1667, 0.1841], ["C", 0.5, 0.5, 0.1841], ["C", 0.6667, 0.8333, 0.1841], ["C", 0.5, 1.0, 0.1841], ["C", 0.6667, 0.3333, 0.1841], ["C", 0.8333, 0.6667, 0.1841], ["C", 0.8333, 0.1667, 0.1841], ["Si", 1.0, 0.5, 0.2267], ["Si", 0.1667, 0.8333, 0.2267], ["Si", 0.0, 0.0, 0.2267], ["Si", 0.1667, 0.3333, 0.2267], ["Si", 0.3333, 0.6667, 0.2267], ["Si", 0.3333, 0.1667, 0.2267], ["Si", 0.5, 0.5, 0.2267], ["Si", 0.6667, 0.8333, 0.2267], ["Si", 0.5, 1.0, 0.2267], ["Si", 0.6667, 0.3333, 0.2267], ["Si", 0.8333, 0.6667, 0.2267], ["Si", 0.8333, 0.1667, 0.2267], ["C", 0.1667, 0.6667, 0.2409], ["C", 0.3333, 0.0, 0.2409], ["C", 0.1667, 0.1667, 0.2409], ["C", 0.3333, 0.5, 0.2409], ["C", 0.5, 0.8333, 0.2409], ["C", 0.5, 0.3333, 0.2409], ["C", 0.6667, 0.6667, 0.2409], ["C", 0.8333, 0.0, 0.2409], ["C", 0.6667, 0.1667, 0.2409], ["C", 0.8333, 0.5, 0.2409], ["C", 0.0, 0.8333, 0.2409], ["C", 0.0, 0.3333, 0.2409], ["H", 0.1667, 0.6667, 0.265], ["H", 0.3333, 0.0, 0.265], ["H", 0.1667, 0.1667, 0.265], ["H", 0.3333, 0.5, 0.265], ["H", 0.5, 0.8333, 0.265], ["H", 0.5, 0.3333, 0.265], ["H", 0.6667, 0.6667, 0.265], ["H", 0.8333, 0.0, 0.265], ["H", 0.6667, 0.1667, 0.265], ["H", 0.8333, 0.5, 0.265], ["H", 0.0, 0.8333, 0.265], ["H", 0.0, 0.3333, 0.265], ["O", 0.711, 0.3452, 0.8447], ["O", 0.9404, 0.5929, 0.772], ["O", 0.7225, 0.3245, 0.7258], ["O", 0.8292, 0.2954, 0.7927], ["O", 0.1743, 0.2453, 0.8082], ["Zr", 0.494, 0.6987, 0.6869], ["O", 0.5073, 0.0273, 0.6526], ["O", 0.0121, 0.5147, 0.655], ["O", 0.2513, 0.9036, 0.8656], ["O", 0.1334, 0.3732, 0.8585], ["O", 0.7627, 0.6333, 0.8175], ["O", 0.6442, 0.8184, 0.6553], ["Zr", 0.8797, 0.716, 0.7462], ["Zr", 0.4598, 0.8949, 0.7465], ["O", 0.8581, 0.7574, 0.9046], ["Sc", 0.1839, 0.6745, 0.6852], ["Zr", 0.3425, 0.4762, 0.869], ["O", 0.1883, 0.2997, 0.71], ["O", 0.7322, 0.1781, 0.9042], ["O", 0.4726, 0.2666, 0.699], ["Zr", 0.8619, 0.2802, 0.7467], ["O", 0.4936, 0.9903, 0.9612], ["O", 0.5899, 0.8289, 0.7228], ["Zr", 0.1873, 0.5177, 0.9345], ["O", 0.7578, 0.9624, 0.8932], ["Zr", 0.0086, 0.2722, 0.6847], ["Zr", 0.6974, 0.0708, 0.8055], ["O", 0.4235, 0.113, 0.9085], ["O", 0.8773, 0.8581, 0.7133], ["Zr", 0.3126, 0.8897, 0.9281], ["O", 0.2817, 0.5861, 0.7088], ["O", 0.0753, 0.1267, 0.8908], ["O", 0.6687, 0.8455, 0.9627], ["O", 0.6862, 0.0605, 0.7565], ["O", 0.5011, 0.4857, 0.9624], ["Zr", 0.1594, 0.6877, 0.8596], ["O", 0.3582, 0.6799, 0.8564], ["O", 0.6368, 0.8602, 0.8181], ["O", 0.4671, 0.5015, 0.7735], ["O", 0.8541, 0.1826, 0.6537], ["O", 0.0051, 0.0126, 0.6533], ["O", 0.1808, 0.8459, 0.6551], ["Zr", 0.5898, 0.2124, 0.8756], ["Sc", 0.7933, 0.9502, 0.7428], ["O", 0.8527, 0.6717, 0.6554], ["O", 0.9957, 0.3788, 0.9097], ["Sc", 0.3624, 0.9837, 0.825], ["O", 0.4863, 0.9858, 0.7912], ["O", 0.0051, 0.6865, 0.7052], ["O", 0.0482, 0.5162, 0.8204], ["O", 0.697, 0.3612, 0.6549], ["O", 0.158, 0.8311, 0.9639], ["O", 0.8698, 0.1657, 0.8406], ["Zr", 0.2449, 0.0288, 0.7492], ["O", 0.2593, 0.0627, 0.7972], ["Zr", 0.9756, 0.8362, 0.9407], ["Zr", 0.2419, 0.0944, 0.8828], ["Zr", 0.8298, 0.4809, 0.6887], ["O", 0.0275, 0.9272, 0.7635], ["Zr", 0.5968, 0.6581, 0.8054], ["O", 0.9832, 0.9988, 0.9634], ["O", 0.2305, 0.8298, 0.755], ["O", 0.8405, 0.6598, 0.9644], ["O", 0.3351, 0.2549, 0.7548], ["O", 0.4658, 0.5051, 0.7126], ["O", 0.9905, 0.9299, 0.8422], ["O", 0.158, 0.942, 0.9152], ["O", 0.9883, 0.4923, 0.9628], ["Zr", 0.8348, 0.4854, 0.8148], ["Zr", 0.3983, 0.2976, 0.8022], ["O", 0.7353, 0.7558, 0.7676], ["Zr", 0.8157, 0.3521, 0.9342], ["Zr", 0.0016, 0.8607, 0.6803], ["Zr", 0.5588, 0.3733, 0.739], ["O", 0.5996, 0.3542, 0.7844], ["O", 0.2173, 0.777, 0.8161], ["Zr", 0.9418, 0.1961, 0.883], ["O", 0.1676, 0.3572, 0.9623], ["O", 0.3734, 0.8547, 0.7007], ["Zr", 0.4828, 0.3317, 0.9345], ["O", 0.9725, 0.4138, 0.7074], ["O", 0.8074, 0.1707, 0.9612], ["O", 0.373, 0.3184, 0.8943], ["O", 0.1901, 0.0013, 0.7044], ["O", 0.7295, 0.5563, 0.7197], ["O", 0.344, 0.1765, 0.9627], ["O", 0.8929, 0.0765, 0.786], ["Zr", 0.8398, 0.7438, 0.8616], ["O", 0.4048, 0.1802, 0.8461], ["O", 0.3487, 0.544, 0.9099], ["Zr", 0.2988, 0.4708, 0.744], ["Zr", 0.0411, 0.0305, 0.8032], ["O", 0.3354, 0.6735, 0.6536], ["Zr", 0.3916, 0.0475, 0.6852], ["Zr", 0.5687, 0.8475, 0.8661], ["O", 0.4863, 0.881, 0.9067], ["Zr", 0.1583, 0.6465, 0.7806], ["O", 0.4866, 0.5144, 0.6543], ["O", 0.4449, 0.0758, 0.7334], ["O", 0.446, 0.4672, 0.8297], ["O", 0.1831, 0.6901, 0.9076], ["O", 0.9017, 0.145, 0.7202], ["O", 0.6544, 0.3281, 0.9644], ["Sc", 0.0326, 0.3212, 0.814], ["O", 0.5671, 0.0341, 0.8485], ["O", 0.6714, 0.3839, 0.9083], ["O", 0.1766, 0.3339, 0.6523], ["O", 0.0961, 0.4182, 0.766], ["Zr", 0.6652, 0.9817, 0.9331], ["O", 0.3563, 0.6765, 0.767], ["O", 0.3279, 0.165, 0.6524], ["Zr", 0.3479, 0.3382, 0.6806], ["O", 0.3157, 0.6837, 0.9631], ["O", 0.6231, 0.6902, 0.8602], ["O", 0.9425, 0.6276, 0.8552]]}, "structure_after_r2scan": {"lattice_angstrom": [[9.228, 5.328, 0.0], [-9.228, 5.328, 0.0], [0.0, 0.0, 44.417]], "sites_fractional": [["Si", 0.0023, 0.5014, 0.6175], ["Si", 0.1715, 0.8344, 0.6172], ["Si", 0.0005, 0.002, 0.6176], ["Si", 0.1706, 0.3338, 0.6158], ["Si", 0.3356, 0.6684, 0.6159], ["Si", 0.3326, 0.1635, 0.6158], ["Si", 0.5015, 0.5038, 0.6165], ["Si", 0.6646, 0.8317, 0.6184], ["Si", 0.5039, 0.0033, 0.6163], ["Si", 0.6733, 0.3363, 0.6182], ["Si", 0.8353, 0.6659, 0.6169], ["Si", 0.8364, 0.1683, 0.6174], ["C", 0.168, 0.6674, 0.603], ["C", 0.3351, 0.9996, 0.6022], ["C", 0.1669, 0.1658, 0.6023], ["C", 0.335, 0.5013, 0.6021], ["C", 0.502, 0.8352, 0.6027], ["C", 0.5025, 0.3344, 0.6043], ["C", 0.6691, 0.6678, 0.6032], ["C", 0.8329, 0.9991, 0.604], ["C", 0.6708, 0.1696, 0.6032], ["C", 0.8364, 0.5011, 0.6028], ["C", 0.0032, 0.8356, 0.6039], ["C", 0.0033, 0.3352, 0.6032], ["Si", 0.1666, 0.6668, 0.5604], ["Si", 0.3332, 0.9994, 0.5601], ["Si", 0.1661, 0.166, 0.5601], ["Si", 0.3334, 0.5001, 0.56], ["Si", 0.5006, 0.8338, 0.5604], ["Si", 0.5009, 0.3337, 0.5608], ["Si", 0.667, 0.6669, 0.5606], ["Si", 0.8328, 0.9994, 0.5609], ["Si", 0.6677, 0.1674, 0.5606], ["Si", 0.8337, 0.4999, 0.5605], ["Si", 0.0008, 0.834, 0.5607], ["Si", 0.0004, 0.3338, 0.5605], ["C", 0.1667, 0.5, 0.5462], ["C", 0.3333, 0.8333, 0.5462], ["C", 0.1667, 1.0, 0.5462], ["C", 0.3333, 0.3333, 0.5462], ["C", 0.5, 0.6667, 0.5462], ["C", 0.5, 0.1667, 0.5462], ["C", 0.6667, 0.5, 0.5462], ["C", 0.8333, 0.8333, 0.5462], ["C", 0.6667, 1.0, 0.5462], ["C", 0.8333, 0.3333, 0.5462], ["C", 0.0, 0.6667, 0.5462], ["C", 0.0, 0.1667, 0.5462], ["Si", 0.1667, 0.5, 0.5036], ["Si", 0.3333, 0.8333, 0.5036], ["Si", 0.1667, 1.0, 0.5036], ["Si", 0.3333, 0.3333, 0.5036], ["Si", 0.5, 0.6667, 0.5036], ["Si", 0.5, 0.1667, 0.5036], ["Si", 0.6667, 0.5, 0.5036], ["Si", 0.8333, 0.8333, 0.5036], ["Si", 0.6667, 1.0, 0.5036], ["Si", 0.8333, 0.3333, 0.5036], ["Si", 0.0, 0.6667, 0.5036], ["Si", 0.0, 0.1667, 0.5036], ["C", 0.1667, 0.6667, 0.4894], ["C", 0.3333, 0.0, 0.4894], ["C", 0.1667, 0.1667, 0.4894], ["C", 0.3333, 0.5, 0.4894], ["C", 0.5, 0.8333, 0.4894], ["C", 0.5, 0.3333, 0.4894], ["C", 0.6667, 0.6667, 0.4894], ["C", 0.8333, 0.0, 0.4894], ["C", 0.6667, 0.1667, 0.4894], ["C", 0.8333, 0.5, 0.4894], ["C", 0.0, 0.8333, 0.4894], ["C", 0.0, 0.3333, 0.4894], ["Si", 0.1667, 0.6667, 0.4469], ["Si", 0.3333, 0.0, 0.4469], ["Si", 0.1667, 0.1667, 0.4469], ["Si", 0.3333, 0.5, 0.4469], ["Si", 0.5, 0.8333, 0.4469], ["Si", 0.5, 0.3333, 0.4469], ["Si", 0.6667, 0.6667, 0.4469], ["Si", 0.8333, 0.0, 0.4469], ["Si", 0.6667, 0.1667, 0.4469], ["Si", 0.8333, 0.5, 0.4469], ["Si", 0.0, 0.8333, 0.4469], ["Si", 0.0, 0.3333, 0.4469], ["C", 1.0, 0.5, 0.4329], ["C", 0.1667, 0.8333, 0.4329], ["C", 0.0, 0.0, 0.4329], ["C", 0.1667, 0.3333, 0.4329], ["C", 0.3333, 0.6667, 0.4329], ["C", 0.3333, 0.1667, 0.4329], ["C", 0.5, 0.5, 0.4329], ["C", 0.6667, 0.8333, 0.4329], ["C", 0.5, 1.0, 0.4329], ["C", 0.6667, 0.3333, 0.4329], ["C", 0.8333, 0.6667, 0.4329], ["C", 0.8333, 0.1667, 0.4329], ["Si", 1.0, 0.5, 0.3902], ["Si", 0.1667, 0.8333, 0.3902], ["Si", 0.0, 0.0, 0.3902], ["Si", 0.1667, 0.3333, 0.3902], ["Si", 0.3333, 0.6667, 0.3902], ["Si", 0.3333, 0.1667, 0.3902], ["Si", 0.5, 0.5, 0.3902], ["Si", 0.6667, 0.8333, 0.3902], ["Si", 0.5, 1.0, 0.3902], ["Si", 0.6667, 0.3333, 0.3902], ["Si", 0.8333, 0.6667, 0.3902], ["Si", 0.8333, 0.1667, 0.3902], ["C", 0.1667, 0.6667, 0.376], ["C", 0.3333, 0.0, 0.376], ["C", 0.1667, 0.1667, 0.376], ["C", 0.3333, 0.5, 0.376], ["C", 0.5, 0.8333, 0.376], ["C", 0.5, 0.3333, 0.376], ["C", 0.6667, 0.6667, 0.376], ["C", 0.8333, 0.0, 0.376], ["C", 0.6667, 0.1667, 0.376], ["C", 0.8333, 0.5, 0.376], ["C", 0.0, 0.8333, 0.376], ["C", 0.0, 0.3333, 0.376], ["H", 0.1667, 0.6667, 0.3519], ["H", 0.3333, 0.0, 0.3519], ["H", 0.1667, 0.1667, 0.3519], ["H", 0.3333, 0.5, 0.3519], ["H", 0.5, 0.8333, 0.3519], ["H", 0.5, 0.3333, 0.3519], ["H", 0.6667, 0.6667, 0.3519], ["H", 0.8333, 0.0, 0.3519], ["H", 0.6667, 0.1667, 0.3519], ["H", 0.8333, 0.5, 0.3519], ["H", 0.0, 0.8333, 0.3519], ["H", 0.0, 0.3333, 0.3519], ["Si", 0.9959, 0.4961, 0.9997], ["Si", 0.1632, 0.8301, 0.0006], ["Si", 0.9968, 0.0002, 0.9999], ["Si", 0.1641, 0.3319, 0.0005], ["Si", 0.3287, 0.6652, 0.9993], ["Si", 0.3331, 0.1684, 0.9989], ["Si", 0.4993, 0.5008, 0.0004], ["Si", 0.6661, 0.8318, 0.0002], ["Si", 0.4955, 0.9947, 0.9983], ["Si", 0.6605, 0.3308, 0.0014], ["Si", 0.8307, 0.6615, 0.0014], ["Si", 0.8276, 0.1655, 0.9997], ["C", 0.1626, 0.6636, 0.014], ["C", 0.3316, 0.9992, 0.0127], ["C", 0.1655, 0.1653, 0.0134], ["C", 0.3316, 0.5004, 0.0138], ["C", 0.4972, 0.8305, 0.0133], ["C", 0.4966, 0.333, 0.0148], ["C", 0.6658, 0.6661, 0.0143], ["C", 0.8311, 0.0009, 0.0139], ["C", 0.6606, 0.1627, 0.0137], ["C", 0.8305, 0.4953, 0.0147], ["C", 0.9979, 0.8327, 0.0143], ["C", 0.9959, 0.3302, 0.014], ["Si", 0.1657, 0.6656, 0.0566], ["Si", 0.3335, 0.0002, 0.0561], ["Si", 0.1667, 0.1663, 0.0563], ["Si", 0.3333, 0.5005, 0.0564], ["Si", 0.4993, 0.8327, 0.0562], ["Si", 0.4991, 0.3331, 0.0569], ["Si", 0.6664, 0.6666, 0.0567], ["Si", 0.8331, 0.0006, 0.0565], ["Si", 0.6652, 0.1654, 0.0564], ["Si", 0.8331, 0.499, 0.0569], ["Si", 0.9998, 0.8335, 0.0567], ["Si", 0.9989, 0.3325, 0.0565], ["C", 0.1667, 0.5, 0.0707], ["C", 0.3333, 0.8333, 0.0707], ["C", 0.1667, 1.0, 0.0707], ["C", 0.3333, 0.3333, 0.0707], ["C", 0.5, 0.6667, 0.0707], ["C", 0.5, 0.1667, 0.0707], ["C", 0.6667, 0.5, 0.0707], ["C", 0.8333, 0.8333, 0.0707], ["C", 0.6667, 1.0, 0.0707], ["C", 0.8333, 0.3333, 0.0707], ["C", 0.0, 0.6667, 0.0707], ["C", 0.0, 0.1667, 0.0707], ["Si", 0.1667, 0.5, 0.1134], ["Si", 0.3333, 0.8333, 0.1134], ["Si", 0.1667, 1.0, 0.1134], ["Si", 0.3333, 0.3333, 0.1134], ["Si", 0.5, 0.6667, 0.1134], ["Si", 0.5, 0.1667, 0.1134], ["Si", 0.6667, 0.5, 0.1134], ["Si", 0.8333, 0.8333, 0.1134], ["Si", 0.6667, 1.0, 0.1134], ["Si", 0.8333, 0.3333, 0.1134], ["Si", 0.0, 0.6667, 0.1134], ["Si", 0.0, 0.1667, 0.1134], ["C", 0.1667, 0.6667, 0.1276], ["C", 0.3333, 0.0, 0.1276], ["C", 0.1667, 0.1667, 0.1276], ["C", 0.3333, 0.5, 0.1276], ["C", 0.5, 0.8333, 0.1276], ["C", 0.5, 0.3333, 0.1276], ["C", 0.6667, 0.6667, 0.1276], ["C", 0.8333, 0.0, 0.1276], ["C", 0.6667, 0.1667, 0.1276], ["C", 0.8333, 0.5, 0.1276], ["C", 0.0, 0.8333, 0.1276], ["C", 0.0, 0.3333, 0.1276], ["Si", 0.1667, 0.6667, 0.1701], ["Si", 0.3333, 0.0, 0.1701], ["Si", 0.1667, 0.1667, 0.1701], ["Si", 0.3333, 0.5, 0.1701], ["Si", 0.5, 0.8333, 0.1701], ["Si", 0.5, 0.3333, 0.1701], ["Si", 0.6667, 0.6667, 0.1701], ["Si", 0.8333, 0.0, 0.1701], ["Si", 0.6667, 0.1667, 0.1701], ["Si", 0.8333, 0.5, 0.1701], ["Si", 0.0, 0.8333, 0.1701], ["Si", 0.0, 0.3333, 0.1701], ["C", 1.0, 0.5, 0.1841], ["C", 0.1667, 0.8333, 0.1841], ["C", 0.0, 0.0, 0.1841], ["C", 0.1667, 0.3333, 0.1841], ["C", 0.3333, 0.6667, 0.1841], ["C", 0.3333, 0.1667, 0.1841], ["C", 0.5, 0.5, 0.1841], ["C", 0.6667, 0.8333, 0.1841], ["C", 0.5, 1.0, 0.1841], ["C", 0.6667, 0.3333, 0.1841], ["C", 0.8333, 0.6667, 0.1841], ["C", 0.8333, 0.1667, 0.1841], ["Si", 1.0, 0.5, 0.2267], ["Si", 0.1667, 0.8333, 0.2267], ["Si", 0.0, 0.0, 0.2267], ["Si", 0.1667, 0.3333, 0.2267], ["Si", 0.3333, 0.6667, 0.2267], ["Si", 0.3333, 0.1667, 0.2267], ["Si", 0.5, 0.5, 0.2267], ["Si", 0.6667, 0.8333, 0.2267], ["Si", 0.5, 1.0, 0.2267], ["Si", 0.6667, 0.3333, 0.2267], ["Si", 0.8333, 0.6667, 0.2267], ["Si", 0.8333, 0.1667, 0.2267], ["C", 0.1667, 0.6667, 0.2409], ["C", 0.3333, 0.0, 0.2409], ["C", 0.1667, 0.1667, 0.2409], ["C", 0.3333, 0.5, 0.2409], ["C", 0.5, 0.8333, 0.2409], ["C", 0.5, 0.3333, 0.2409], ["C", 0.6667, 0.6667, 0.2409], ["C", 0.8333, 0.0, 0.2409], ["C", 0.6667, 0.1667, 0.2409], ["C", 0.8333, 0.5, 0.2409], ["C", 0.0, 0.8333, 0.2409], ["C", 0.0, 0.3333, 0.2409], ["H", 0.1667, 0.6667, 0.265], ["H", 0.3333, 0.0, 0.265], ["H", 0.1667, 0.1667, 0.265], ["H", 0.3333, 0.5, 0.265], ["H", 0.5, 0.8333, 0.265], ["H", 0.5, 0.3333, 0.265], ["H", 0.6667, 0.6667, 0.265], ["H", 0.8333, 0.0, 0.265], ["H", 0.6667, 0.1667, 0.265], ["H", 0.8333, 0.5, 0.265], ["H", 0.0, 0.8333, 0.265], ["H", 0.0, 0.3333, 0.265], ["O", 0.7064, 0.2917, 0.8436], ["O", 0.9428, 0.5654, 0.7718], ["O", 0.7295, 0.2566, 0.7249], ["O", 0.8272, 0.2605, 0.7908], ["O", 0.1762, 0.2158, 0.8152], ["Zr", 0.4926, 0.6839, 0.6854], ["O", 0.5027, 0.0156, 0.6527], ["O", 0.0071, 0.508, 0.6547], ["O", 0.2198, 0.8433, 0.86], ["O", 0.1177, 0.3806, 0.8582], ["O", 0.7735, 0.6035, 0.819], ["O", 0.645, 0.8143, 0.6549], ["Zr", 0.8613, 0.661, 0.745], ["Zr", 0.4623, 0.8713, 0.7459], ["O", 0.8534, 0.729, 0.9053], ["Sc", 0.1829, 0.6505, 0.6843], ["Zr", 0.3098, 0.3948, 0.8697], ["O", 0.2017, 0.2765, 0.7104], ["O", 0.715, 0.1658, 0.9056], ["O", 0.4715, 0.2428, 0.6984], ["Zr", 0.8814, 0.2307, 0.7466], ["O", 0.4902, 0.9777, 0.9606], ["O", 0.59, 0.8053, 0.7221], ["Zr", 0.1877, 0.4876, 0.9342], ["O", 0.7848, 0.9686, 0.8972], ["Zr", 0.0074, 0.2026, 0.6834], ["Zr", 0.6918, 0.0393, 0.8068], ["O", 0.4092, 0.034, 0.9013], ["O", 0.8585, 0.8035, 0.7134], ["Zr", 0.3094, 0.8499, 0.9276], ["O", 0.2791, 0.5632, 0.7068], ["O", 0.1232, 0.1597, 0.8835], ["O", 0.674, 0.8415, 0.9634], ["O", 0.6903, 0.0169, 0.7578], ["O", 0.5058, 0.5006, 0.9637], ["Zr", 0.1591, 0.6248, 0.8565], ["O", 0.3724, 0.6256, 0.8609], ["O", 0.6288, 0.8252, 0.8145], ["O", 0.4293, 0.4668, 0.7821], ["O", 0.854, 0.177, 0.6541], ["O", 0.0002, 0.0047, 0.6557], ["O", 0.1783, 0.8364, 0.6552], ["Zr", 0.5717, 0.2072, 0.878], ["Sc", 0.7865, 0.8992, 0.7448], ["O", 0.8459, 0.669, 0.6537], ["O", 0.9913, 0.3476, 0.9122], ["Sc", 0.3597, 0.9387, 0.8242], ["O", 0.4913, 0.9816, 0.7892], ["O", 0.9939, 0.6456, 0.7044], ["O", 0.0394, 0.4841, 0.8168], ["O", 0.6954, 0.3485, 0.655], ["O", 0.1581, 0.8243, 0.9634], ["O", 0.8697, 0.1361, 0.8411], ["Zr", 0.2284, 0.9925, 0.7503], ["O", 0.2437, 0.0233, 0.7982], ["Zr", 0.9727, 0.824, 0.9407], ["Zr", 0.2305, 0.038, 0.8784], ["Zr", 0.8351, 0.4266, 0.6893], ["O", 0.0111, 0.8931, 0.7645], ["Zr", 0.5978, 0.6222, 0.8087], ["O", 0.9894, 0.993, 0.963], ["O", 0.2301, 0.8069, 0.757], ["O", 0.8392, 0.6544, 0.9651], ["O", 0.3484, 0.2205, 0.757], ["O", 0.4745, 0.5001, 0.7121], ["O", 0.0096, 0.9114, 0.8467], ["O", 0.1474, 0.9028, 0.9127], ["O", 0.9903, 0.4821, 0.9622], ["Zr", 0.8228, 0.4411, 0.8141], ["Zr", 0.394, 0.2664, 0.8039], ["O", 0.7205, 0.7009, 0.7681], ["Zr", 0.8114, 0.3404, 0.9343], ["Zr", 0.9904, 0.8294, 0.6801], ["Zr", 0.5646, 0.2861, 0.7406], ["O", 0.6057, 0.3386, 0.7865], ["O", 0.2611, 0.7209, 0.816], ["Zr", 0.9417, 0.1746, 0.8831], ["O", 0.164, 0.3404, 0.9642], ["O", 0.3706, 0.8349, 0.7011], ["Zr", 0.4805, 0.3494, 0.9352], ["O", 0.9767, 0.355, 0.7053], ["O", 0.8057, 0.1654, 0.962], ["O", 0.3993, 0.2635, 0.8915], ["O", 0.1772, 0.9693, 0.7056], ["O", 0.7219, 0.4834, 0.722], ["O", 0.3499, 0.1863, 0.9618], ["O", 0.909, 0.0664, 0.7871], ["Zr", 0.8611, 0.7105, 0.8623], ["O", 0.3982, 0.1355, 0.8438], ["O", 0.3389, 0.4533, 0.9129], ["Zr", 0.3126, 0.4538, 0.7427], ["Zr", 0.0396, 0.9998, 0.8055], ["O", 0.3346, 0.6667, 0.6527], ["Zr", 0.379, 0.0232, 0.6846], ["Zr", 0.5641, 0.8105, 0.8671], ["O", 0.4934, 0.8368, 0.909], ["Zr", 0.158, 0.6116, 0.779], ["O", 0.4895, 0.5106, 0.6537], ["O", 0.4422, 0.0535, 0.7334], ["O", 0.4589, 0.4269, 0.8366], ["O", 0.1925, 0.6532, 0.9058], ["O", 0.9133, 0.0888, 0.7214], ["O", 0.6538, 0.3296, 0.9642], ["Sc", 0.0274, 0.2885, 0.813], ["O", 0.554, 0.9821, 0.848], ["O", 0.6666, 0.3788, 0.9089], ["O", 0.1802, 0.3231, 0.653], ["O", 0.1012, 0.386, 0.7655], ["Zr", 0.6686, 0.975, 0.9336], ["O", 0.3565, 0.6549, 0.762], ["O", 0.3232, 0.1527, 0.6527], ["Zr", 0.3626, 0.3327, 0.6807], ["O", 0.3111, 0.6653, 0.9619], ["O", 0.662, 0.6939, 0.8582], ["O", 0.9426, 0.5755, 0.857]]}, "definitions": "The barrier for holes is the channel's valence edge less the insulator's, and that for electrons is the insulator's conduction edge less the channel's. By our own rule, the glass's valence edge passes over one filled level for every 20 anions, which in oxides usually puts it 0.2 to 0.7 eV under the highest, and with nitrogen can put it further. Its conduction edge passes over up to as many empty levels that are spread over fewer than ten atoms.", "run_times": ["r²SCAN and HSE06 on the channel's crystal (8 atoms): 8 s on 16 vCPUs (Intel Xeon).", "melt, quench and vibrations of the glass with PET-MAD, 6 runs (103 atoms): 1,187 to 2,094 s each on 4 vCPUs (AMD EPYC, Intel Xeon).", "r²SCAN relaxation of the glass in the DFT code, 6 runs (103 atoms): 127 to 1,680 s each on 16 vCPUs (AMD EPYC, Intel Xeon).", "levels of the glass in the DFT code, once with HSE06 and twice with dielectric-dependent PBE0, 6 runs (103 atoms): 206 to 635 s each on 16 vCPUs (AMD EPYC, Intel Xeon).", "melt and quench of the insulator on the channel with PET-MAD, 10 runs (283 atoms): 1,147 to 2,979 s each on 16 vCPUs (AMD EPYC).", "r²SCAN relaxation of the stack in the DFT code, 10 runs (379 atoms): 227 to 601 s each on 16 vCPUs (Intel Xeon)."]}